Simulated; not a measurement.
{"formula": "Sc6Ni5Cu", "space_group": "Cmmm", "property": "Bader charges", "method": {"name": "r²SCAN, with Bader's analysis of the density", "program": "our DFT code", "known_error": "In our tests on over 100 crystals, our DFT code's and VASP's mean charges of an element differed by 0.01 e in the median, and by about 0.3 e at most, in perchlorates, where our DFT code's match a calculation with all the electrons."}, "notes": ["A Bader charge is not an oxidation state: in a salt it's usually smaller, and in an alloy it also counts how the atoms share the space.", "Our own script averages the atoms' charges, and gives any maximum of the density on a bond between two like atoms of a non-metal or metalloid to those atoms.", "Electrons between the atoms, as in an electride, count as an atom's unless the density has a maximum there."], "structure": {"cell": {"a": 4.472, "b": 13.416, "c": 6.318}, "sites": [["Sc", "4k", 0, 0, 0.2457], ["Sc", "8n", 0, 0.3317, 0.2477], ["Ni", "2b", 0.5, 0, 0], ["Ni", "4i", 0, 0.1664, 0], ["Ni", "4j", 0, 0.1673, 0.5], ["Cu", "2c", 0.5, 0, 0.5]], "relaxed_in": "r²SCAN", "starting_structure": "a calculated one from the Alexandria database"}, "values": {"mean_charges_e": {"Sc": 1.49, "Ni": -1.52, "Cu": -1.31}, "mean_basin_volumes_Å3": {"Sc": 10.9, "Ni": 20.7, "Cu": 20.3}}, "ground_state": {"method": "r²SCAN", "program": "our DFT code", "energy_above_hull_meV_per_atom": 3, "magnetic_order": "none"}, "run_times": {"this_property": ["Our DFT code, r²SCAN single point with Bader charges (12 atoms, 480 k-points): 21 s on 16 vCPUs (AMD EPYC)."]}}